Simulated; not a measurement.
{"formula": "La2Pd3PtGe4", "space_group": "P-4m2", "property": "optical response and colour of a metal", "method": {"name": "r²SCAN", "program": "dft", "known_error": "In our tests on 21 metals, its reflectance near 633 nm missed the measured one by 4 percentage points in the median, but by 19 to 28 in copper, TiN and AuAl₂, and in an earlier test by 38 in VN."}, "notes": ["The spectrum is that of independent particles, without local fields or spin–orbit coupling. The free electrons' damping isn't calculated, but taken as 0.1 eV. The transitions between bands are smeared by 0.1 eV, and their lifetimes, which would smooth peaks and dips, are left out.", "A reflectance is a flat surface's at normal incidence, and the colour is that of its mirror reflection in daylight. They and ε are means over polarisations. The film is free-standing and has that mean ε, and the sunlight is AM1.5G. The sphere is far smaller than the wavelength, and a value for a range is a mean over photon energy. The dip is the lowest clear local minimum from 390 to 750 nm, and its place is only rough.", "r²SCAN misplaces the f levels of La, so the transitions from or to them are unreliable.", "The lowest plasmon is taken as the first energy at which ε₁ rises through zero with an ε₂ under 2, or under 5 if that zero is sharp. The strongest peak of energy loss can lie far higher. Over 8 eV ε₁ often grazes zero, so the plasmon can be many eV wide, and another zero could have counted. Its energy hasn't been tested against measurement."], "values": {"unscreened_plasma_energy_of_free_electrons_eV": 4.47, "least_unscreened_plasma_energy_over_polarisations_eV": 2.84, "polarisation_of_plasmon_and_onset": "across c", "lowest_plasmon_eV": 12.91, "interband_onset_eV": null, "reflectance_percent": {"450 nm": 40, "550 nm": 48, "633 nm": 51, "650 nm": 53}, "permittivity_at_633_nm": {"ε1": -2.5, "ε2": 12}, "dip_in_reflectance": {"wavelength_nm": 410, "reflectance_percent": 32}, "interband_ε2": {"0.5 eV": 66, "0.75 eV": 47, "1 eV": 28, "1.25 eV": 21, "1.5 eV": 18, "2 eV": 12, "3 eV": 6.9, "5 eV": 7.9}, "plasmonic_quality_−ε1/ε2_at_633_nm": 0.22, "colour_CIELAB": {"L*": 75, "a*": -3, "b*": 9, "C*": 10}, "sunlight_absorbed_by_an_opaque_piece_percent": 41, "daylight_through_a_10_nm_film_percent": 36, "width_of_hyperbolic_range_eV": 0.0, "absorption_of_a_small_sphere_in_water_um2_per_um3": {"400 to 700 nm": 24, "700 to 1350 nm": 6.5}, "mean_interband_ε2_from_800_to_2500_nm": 33}, "structure": {"cell": {"a": 4.4, "c": 10.056}, "sites": [["La", "2g", 0, 0.5, 0.2539], ["Pd", "1a", 0, 0, 0], ["Pd", "2g", 0, 0.5, 0.6246], ["Pt", "1b", 0.5, 0.5, 0], ["Ge", "1c", 0.5, 0.5, 0.5], ["Ge", "1d", 0, 0, 0.5], ["Ge", "2g", 0, 0.5, 0.8728]], "relaxed_in": "r²SCAN", "starting_structure": "a calculated one from the Alexandria database"}, "ground_state": {"method": "r²SCAN", "program": "dft", "energy_above_hull_meV_per_atom": 27, "magnetic_order": "none"}, "notes_on_the_results": {"notes": ["The free electrons' plasma energy is 4.47 eV (5.1 across c and 2.8 along c). The plasmon is given for light polarised across c, where the crystal conducts best. That polarisation's ε₁ first rises through zero at 2.92 eV, but with an ε₂ of 6.5 that is too damped to count as a plasmon. The lowest zero that is sharp, or has little loss, is the plasmon at 12.91 eV.", "Up to 8 eV, the mean ε₂ of the transitions between bands has a local peak of 10 at 3.8 eV. For light polarised across c, the ε₂ of the transitions between bands is already over 1 at 0.3 eV, the lowest energy that is looked at, so no onset is given. A clear window, in which it stays under 1 just above the plasmon, is looked for only where the plasmon lies under 5 eV.", "At 633 nm, depending on the polarisation, it reflects 49% across c and 54% along c, a contrast of 5 points.", "Between 0.5 and 5 eV, a small sphere of it in water absorbs with its most prominent peak at 2.80 eV, where its cross-section for each volume is 34 μm² per μm³ and ε is −1.5 + 7.0i for the polarisation that absorbs most. By 5 eV that cross-section has risen further, to 53. The sphere's plasmon needs ε₁ near −3.5 and a small ε₂.", "From 5.30 eV to 6.02 eV, ε₁ is negative for one polarisation and positive for another, and that is the widest of several such stretches. But to count as hyperbolic it has to be larger in size than ε₂ in both, and no such range is 0.05 eV wide. Within that stretch it comes nearest at 5.78 eV, where ε is 1.0 + 7.5i across c and −1.2 + 8.3i along c."]}, "run_times": {"this_property": ["r²SCAN single point with independent-particle optics (10 atoms, 294 k-points, 147-point k-mesh for the optics, 179 bands, k·p interpolation between the k-points): 2.0 min on 4 vCPUs (AMD EPYC)."]}}